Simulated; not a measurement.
{"formula": "SrLa2O4", "space_group": "Fd-3m", "property": "doping limits", "method": {"name": "r²SCAN supercells of the charged native defects, at one k-point, corrected for their size, and set against HSE06's band edges", "program": "VASP 6.6.1, with our DFT code for the band edges and the permittivity, and pydefect 0.10.1 for the correction", "known_error": "Where two crystals' limits differed by 0.75 eV or more, the one with the lower value had reached the higher measured carrier density in 26 of 26 p-type pairs, mostly against three oxides, and 36 of 47 n-type ones, and in wide gaps the limits can be too hopeful by 0.7 eV or more."}, "notes": ["The limits are from vacancies of Sr, La and O; interstitial Sr, La and O; the antisites O on Sr, O on La, Sr on O, La on O, La on Sr and Sr on La. Net charges are in brackets, with any spin. With its electrons paired, each is taken at its usual charges, or, if it has none, at growing charges of both signs, up to one that is too great for it, and beyond 4 only as far as its ions' full charges lead. Unpaired electrons are tried where one of those states has a level for them. A listed state needn't be the defect's stable one anywhere in the gap, and at a high charge may include carriers that the host traps beside it. The supercell has 56 atoms, and its images lie 10.3 Å apart. There, at one mean-value k-point, away from Γ, VASP relaxed 83 defect structures with PBEsol, and then, with r²SCAN, each defect's best at each charge that it held. A relaxation stops, often at its first step in the second functional, once it is predicted to gain under 4 meV more in the first or 8 meV in the second, and that gain is counted. One that runs out of steps may have up to 50 meV left. The size correction (after Kumagai and Oba) uses a static permittivity of 16.8.", "A limit is the Fermi level at which the first of these native defects costs nothing, and says nothing of whether a dopant dissolves or is shallow.", "The remaining notes are on the crystal's structure and ground state.", "The gap in r²SCAN is typically 20 to 30% too narrow, by our tests."], "caution": "Some of these results are doubtful; see the notes after them.", "values": {"host_band_gap_eV": 5.14, "p_type_limit_above_valence_band_eV": 1.7, "n_type_limit_below_conduction_band_eV": 0.51, "growth_for_these_limits": "the best for each doping"}, "structure": {"origin_choice": 2, "cell": {"a": 10.321}, "sites": [["Sr", "8a", 0.125, 0.125, 0.125], ["La", "16d", 0.5, 0.5, 0.5], ["O", "32e", 0.264, 0.264, 0.264]], "relaxed_in": "r²SCAN", "starting_structure": "a calculated one from the Materials Project"}, "ground_state": {"method": "r²SCAN", "program": "our DFT code", "energy_above_hull_meV_per_atom": 72, "magnetic_order": "none"}, "notes_on_the_results": {"notes": ["Aligned by the mean electrostatic potential, HSE06's valence-band top lies 0.67 eV below r²SCAN's, and its conduction-band bottom 0.19 eV above r²SCAN's, whose gap is 4.28 eV with the supercell's settings. The chemical potentials are bounded by the crystal's competing phases, calculated in our DFT code with r²SCAN at 0 K, and by O₂ at 1000 K and 1 bar, with free energies from CODATA and the NIST-JANAF tables. Any lower form of its own formula is ignored. These energies put the crystal 72 meV per atom above its competing phases of other formulas, so it is taken as level with them, which narrows the chemical potentials' range or fixes them. No growth is in equilibrium with so unstable a crystal. Its own atoms' chemical potentials are on average 0.07 eV higher than those that are used, and one element's may be many times that, which could shift a limit either way.", "p-type limit: 1.70 eV, counted from the valence-band top into the gap. With the Fermi level there, La on Sr (+) costs nothing. This is with chemical potentials, counted from the elements at 0 K, of −4.85 eV for Sr, −7.56 eV for La and −1.10 eV for O, in equilibrium with O₂ gas at 1000 K and 1 bar, solid La₂O₃ from the Materials Project and solid SrO from the Materials Project.", "In that growth, with the Fermi level at the valence-band top, the formation energies, in the order in which the donors would pin it, are −1.70 eV for La on Sr (+), −1.49 eV for the O vacancy (2+), −3.31 eV for La on O (5+), −2.58 eV for Sr on O (4+), −1.52 eV for interstitial La (3+), −1.00 eV for interstitial Sr (2+), −0.88 eV for La on O (4+, spin 1/2), 0.02 eV for Sr on O (3+, spin 1/2), 3.29 eV for La on O (3+), 1.32 eV for the O vacancy (+, spin 1/2), 2.72 eV for interstitial La (2+, spin 1/2), 3.55 eV for O on Sr (2+, spin 1), 3.97 eV for Sr on O (2+), 6.61 eV for O on La (3+), 5.38 eV for O on La (2+, spin 3/2), 7.31 eV for La on O (2+, spin 1/2), 3.96 eV for interstitial Sr (+, spin 1/2), 4.15 eV for O on Sr (+, spin 1/2), 8.33 eV for O on La (+), 8.55 eV for Sr on O (+, spin 1/2) and 12.28 eV for La on O (+). Where a defect costs more at a greater charge, by these energies it never takes that charge with the Fermi level in the gap. La on Sr (+) has 4 O at 2.35 Å, where Sr had 4 O at 2.48 Å.", "n-type limit: 0.51 eV, counted from the conduction-band bottom into the gap. With the Fermi level there, Sr on La (−) costs nothing. This is with chemical potentials, counted from the elements at 0 K, of 0.00 eV for Sr, −0.28 eV for La and −5.95 eV for O, in equilibrium with elemental Sr, solid La₂O₃ from the Materials Project and solid SrO from the Materials Project.", "In that growth, with the Fermi level at the conduction-band bottom, the formation energies, in the order in which the acceptors would pin it, are −0.51 eV for Sr on La (−), 0.45 eV for the La vacancy (3−), 0.58 eV for interstitial O (2−), 2.03 eV for O on La (5−), 2.24 eV for O on Sr (4−), 1.15 eV for the Sr vacancy (2−), 3.86 eV for La on O (4−, spin 1/2), 4.48 eV for O on La (4−, spin 1/2), 3.44 eV for Sr on O (3−, spin 3/2), 3.97 eV for La on O (3−, spin 1), 5.44 eV for Sr on O (4−), 4.88 eV for O on Sr (3−, spin 1/2), 3.46 eV for Sr on O (2−, spin 1), 3.69 eV for La on O (2−, spin 1/2), 6.12 eV for O on La (3−), 4.97 eV for the La vacancy (2−, spin 1/2), 3.59 eV for Sr on O (−, spin 1/2), 3.61 eV for interstitial O (−, spin 1/2), 7.24 eV for O on Sr (2−), 3.80 eV for La on O (−), 9.71 eV for O on La (2−, spin 1/2), 5.24 eV for the Sr vacancy (−, spin 1/2), 10.85 eV for O on Sr (−, spin 1/2) and 14.38 eV for O on La (−, spin 1). Where a defect costs more at a greater charge, by these energies it never takes that charge with the Fermi level in the gap. For a lower form of O on Sr (4−) and a lower form of Sr on O (4−) there is only a rough estimate from PBEsol, by which each would pin the Fermi level later. Sr on La (−) has 6 O at 2.55 Å, where La had 6 O at 2.44 Å.", "HSE06 often falls short in a gap this wide. DD-RSH-CAM, a hybrid whose exact exchange follows the crystal's screening in r²SCAN, puts the band edges 6.6 eV apart, by our DFT code and without spin–orbit coupling. In oxides that is often 0.5 eV or more too wide. With its edges in place of HSE06's, the same defects would give a p-type limit of 2.71 eV and an n-type limit of 0.95 eV. In our tests on four oxides and nitrides, published n-type limits lay within about 0.2 eV of DD-RSH-CAM's, and three p-type ones between the two hybrids'.", "O on Sr (4+) and O on Sr (3+) are left out, since each doesn't hold that charge here, and takes electrons from the valence band or from distant atoms. Whether a defect holds a charge was tested only in PBEsol or r²SCAN, so a state that is left out might be held with the Fermi level between r²SCAN's band edge and HSE06's. A hole or an electron in a wide orbital that is made of a band's own states is taken to move with that band's edge from r²SCAN to HSE06. The formation energies above include that change, which is 0.19 eV for interstitial Sr (+, spin 1/2), 2.70 eV for O on La (+), 2.70 eV for O on La (3+), 1.35 eV for O on La (2+, spin 3/2), 0.67 eV for the La vacancy (2−, spin 1/2) and 0.67 eV for O on La (−, spin 1).", "The remaining notes are on the crystal's structure and ground state.", "Another structure of this formula, one from the Materials Project in space group Pnma, lies 30 meV per atom below the crystal."]}, "run_times": {"this_property": ["Our DFT code, r²SCAN single point (14 atoms, 4×4×4 k-mesh): 8 s on 4 vCPUs (AMD EPYC).", "Our DFT code, HSE06 single point with band energies (14 atoms, 3×3×3 k-mesh, bands at 2 k-points): 36 s on 16 vCPUs (AMD EPYC).", "Our DFT code, r²SCAN single point with band energies (14 atoms, 4×4×4 k-mesh, bands at 4 k-points): 10 s on 4 vCPUs (AMD EPYC).", "Our DFT code, r²SCAN DFPT Γ-point phonons, permittivity and Born charges with their ground state (14 atoms, 4×4×4 k-mesh, further k-points of its own for the field's response): 31 s on 16 vCPUs (AMD EPYC).", "pydefect, finite-size charge corrections, 139 runs: 2 to 4 s each on 4 vCPUs, summing to 6.2 min.", "Our DFT code, r²SCAN DFPT permittivity and Born charges with their ground state (14 atoms, 4×4×4 k-mesh, further k-points of its own for the field's response): 9 s on 16 vCPUs (AMD EPYC).", "Our DFT code, RPA@r²SCAN dielectric matrix at one q-point with its ground state (14 atoms, 4 k-points, 1,147 empty bands, 150 eV screening cutoff): 20 s on 16 vCPUs (AMD EPYC).", "Our DFT code, DD-RSH-CAM single point (14 atoms, 3×3×3 k-mesh): 31 s on 16 vCPUs (AMD EPYC).", "Our DFT code, DD-RSH-CAM's screened stand-in single point with band energies (14 atoms, 3×3×3 k-mesh, bands at 2 k-points): 47 s on 16 vCPUs (AMD EPYC).", "Its runs, timed or not, include those on the perfect crystal, and any on an element, but not those behind its hull of competing phases."]}}